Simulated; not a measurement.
{"material": "amorphous SiO₂/largely crystalline HfO₂ with an oxide layer of 50% Ta and 50% Y, at 3.6×10¹⁴ cations/cm²", "family": "thinner and thicker dipole layers between amorphous silica and largely crystalline hafnia", "design": {"dopant": "Y", "codopant": "Ta", "share": 50, "cations": 4}, "added_cations_1e14_per_cm2": {"Ta": 1.81, "Y": 1.81}, "method": "Learned potentials made this structure. NEP89 quenched the two films, and PET-MAD relaxed them, and then, with every mass set to 25 u, melted the middle of the stack at 5000 K, held it at 3200 K for 4.5 ps, cooled it to 1400 K in 9 ps and then to 100 K, and relaxed it. r²SCAN at 500 eV (PAW, Γ point, dipole correction) then relaxed it for up to 12 steps, towards 0.12 eV/Å. Atoms tagged 0 stayed where the potentials put them, and those tagged 2 moved as one body. The undoped stacks' and crystalline oxides' values were calculated beforehand in the DFT code, with the same PAW files. A threshold shift is the vacuum step of a blank, which is the same stack with a layer of HfO₂, less this stack's. The blank's layer has as many cations as this one. What HSE06 adds to the blank is taken from a blank with eight. No cell was tested for whether bonds still join the silica to the hafnia.", "check_against_measurements": "At this dose the method failed its check. With La, Al and Y, mean shifts from the blank were 0.165 V off, where predicting no shift gives 0.166, though the three came out in the measured order. From the stack with no layer, which wasn't the check's zero, they were 0.05 V off. The measured values were interpolated or scaled from other doses, and the other elements and quantities are unchecked at this one. Measured with Ta alone, in other stacks: about +0.1 V from a cap of unknown dose (Sato et al., VLSI Symposium 2008). Measured with Y alone, in other stacks: −0.14 V for 0.1 nm of its oxide, and −0.22 V for 0.7 nm (Zheng et al., IEEE Transactions on Electron Devices, 2022).", "limits": "There is no silicon channel, gate metal or fixed charge, and the layer was put at the interface by hand. The potentials have no explicit long-range electrostatics. PET-MAD's energies favour large dipoles more than r²SCAN's do, so it probably exaggerates differences between layers. The slab's free faces can set its gap. The melt's height is fixed by an assumed volume for each oxide, which the added thickness mostly repeats.", "note": "This is one small glass. Its step scatters from glass to glass by 0.6 to 1.2 V, depending on the layer, so only the mean of many is a prediction. A state's shares are as the DFT code divides it among the atoms, and another division would give other shares.", "zero_of_the_shifts": "The blank only adds HfO₂ to HfO₂, which should shift nothing, yet its vacuum step lies 0.21 ± 0.05 V from that of the stack with no layer, for an unknown cause. So the zero of these shifts is unsure by about that much, and those from the blank were mostly more negative than the measured ones. This layer's mean shift is negative from the blank and positive from the stack with no layer, so the calculation doesn't show which way it moves a threshold.", "threshold_shift_of_all_cells_V": {"mean": -0.13, "standard_error": 0.082, "cells": 127, "mean_from_the_stack_with_no_layer": 0.084}, "r2SCAN": {"vacuum_step_hafnia_less_silica_eV": -1.188, "slab_gap_eV": 4.415, "highest_filled_state_shares": {"O": 0.96, "Si": 0.0, "Hf": 0.04, "Ta": 0.0, "Y": 0.0}, "lowest_empty_state_shares": {"O": 0.42, "Si": 0.0, "Hf": 0.58, "Ta": 0.0, "Y": 0.0}, "threshold_shift_V": -0.479, "largest_force_left_eV_per_angstrom": 0.09, "dopants": {"Ta": {"effective_coordination_number": 4.88, "oxygen_bond_angstrom": 1.937, "share_of_its_oxygens_on_Si": 0.3, "share_of_its_oxygens_on_Hf": 0.6}, "Y": {"effective_coordination_number": 4.15, "oxygen_bond_angstrom": 2.239, "share_of_its_oxygens_on_Si": 0.33, "share_of_its_oxygens_on_Hf": 0.67}}, "Si_O_Si_bridges": 45, "oxygens_on_one_Si": 6, "O_O_bonds": 0}, "structure_from_the_learned_potentials": {"cell_angstrom": [10.5, 10.5, 28.0], "elements": "O O O Si O O Si O O Si Si Si O O Si Si O Si O Si O Si Si Si O O Si O Si O O O Si Si O O Si O O Si O O Si O O O O O O O O O O Si O Si Si O O Si O O O O O O O O Si O O O O O O O Hf Hf Hf Hf Hf Hf O Hf O Hf O O O O Hf O Hf O O O Hf O O Hf O O O O O O Hf Hf O O O O Hf Hf O O O O O O O O O O Hf O O O O O Hf Hf Hf Hf O Hf O Hf O O O O O Hf O O O Ta Ta O Y O O O O Y", "tags": "100100001000001110111101111100100010100001000010111100110001100001110101211222212111111212221122221122111111212121212111212221212211222212121221111111111111", "positions_angstrom": [[1.212, 10.339, 12.677], [1.394, 6.51, 7.415], [8.62, 4.161, 5.157], [0.437, 6.532, 10.961], [8.257, 10.079, 8.697], [5.277, 7.773, 5.629], [3.845, 8.242, 6.197], [9.301, 0.424, 6.596], [5.268, 8.079, 10.271], [4.896, 7.31, 8.908], [1.675, 0.043, 8.783], [8.517, 4.153, 8.285], [9.757, 8.275, 7.329], [2.667, 0.768, 7.746], [8.304, 10.108, 10.376], [6.969, 2.423, 11.106], [5.575, 2.252, 12.009], [6.628, 7.547, 6.483], [4.101, 6.01, 9.533], [2.495, 0.305, 11.824], [4.045, 1.999, 9.847], [6.368, 7.807, 11.457], [4.367, 3.67, 6.2], [4.055, 9.902, 13.926], [9.774, 9.801, 11.026], [9.699, 5.707, 11.657], [8.223, 5.199, 11.162], [0.862, 7.825, 11.856], [2.022, 5.938, 6.032], [6.277, 7.185, 8.05], [7.423, 8.98, 11.118], [3.202, 4.806, 6.066], [3.911, 0.792, 6.735], [8.727, 9.536, 7.246], [6.46, 2.741, 9.58], [3.847, 7.892, 7.801], [0.062, 9.206, 12.334], [3.892, 2.138, 5.777], [4.679, 3.568, 7.789], [0.535, 7.675, 8.135], [0.061, 2.708, 6.326], [7.782, 3.708, 11.71], [7.195, 4.681, 5.828], [7.486, 8.92, 6.415], [1.434, 8.998, 8.379], [0.747, 5.16, 5.315], [10.018, 8.788, 13.765], [3.81, 9.864, 5.954], [10.461, 7.075, 9.52], [7.825, 1.061, 10.967], [5.596, 10.257, 14.282], [2.873, 1.866, 12.132], [7.202, 4.192, 7.366], [10.064, 4.243, 5.977], [7.099, 6.334, 11.377], [3.372, 5.605, 10.931], [5.148, 2.332, 8.718], [7.341, 6.294, 5.766], [0.371, 0.977, 8.582], [4.091, 2.574, 11.347], [2.21, 0.035, 10.281], [2.702, 7.331, 5.443], [9.688, 4.899, 7.428], [8.979, 2.593, 8.402], [5.714, 4.137, 5.35], [1.754, 5.609, 10.784], [3.874, 4.135, 11.334], [8.337, 5.002, 9.587], [9.943, 1.676, 7.45], [5.763, 7.802, 12.945], [5.21, 1.019, 7.731], [3.788, 9.971, 12.322], [9.973, 0.898, 22.843], [2.361, 7.435, 18.408], [8.839, 2.002, 17.418], [1.224, 3.292, 20.827], [2.976, 4.709, 21.308], [1.224, 2.046, 22.415], [8.229, 7.291, 22.418], [7.972, 3.182, 18.741], [6.476, 4.71, 21.307], [8.34, 8.718, 18.577], [6.552, 9.805, 19.253], [6.34, 5.643, 16.578], [3.086, 9.87, 19.21], [1.526, 1.012, 15.869], [5.415, 3.748, 16.755], [8.235, 8.54, 20.835], [5.412, 5.161, 14.594], [1.225, 5.819, 21.028], [9.976, 9.955, 21.321], [1.227, 8.541, 20.834], [1.631, 3.041, 18.723], [7.905, 9.463, 16.805], [9.979, 8.587, 22.797], [2.975, 8.589, 22.791], [8.225, 2.044, 22.413], [2.973, 3.342, 22.783], [2.986, 4.518, 19.236], [4.802, 3.773, 18.665], [9.974, 3.34, 22.788], [4.724, 0.571, 21.024], [9.919, 9.907, 19.196], [10.153, 7.588, 18.402], [3.551, 2.128, 18.515], [1.179, 1.363, 17.781], [4.185, 7.683, 18.834], [1.392, 4.58, 15.44], [4.727, 5.823, 21.02], [5.827, 7.39, 15.556], [6.472, 3.34, 22.779], [2.441, 2.875, 15.55], [2.973, 9.957, 21.317], [6.144, 9.363, 16.027], [2.98, 6.146, 22.836], [6.21, 2.095, 18.917], [8.227, 0.567, 21.028], [9.726, 4.42, 19.166], [7.808, 6.824, 17.686], [1.337, 9.476, 16.507], [2.974, 0.901, 22.839], [6.598, 4.62, 19.216], [1.223, 0.569, 21.03], [4.722, 3.297, 20.824], [6.474, 9.958, 21.316], [10.124, 3.912, 14.834], [6.476, 6.147, 22.835], [10.226, 1.287, 15.157], [8.231, 3.292, 20.826], [8.227, 5.82, 21.024], [1.2, 9.082, 18.507], [4.926, 0.497, 18.572], [4.723, 2.047, 22.409], [4.728, 7.293, 22.414], [9.976, 6.145, 22.84], [9.976, 4.706, 21.312], [5.415, 0.762, 16.678], [1.227, 7.292, 22.419], [3.775, 6.435, 12.246], [6.478, 8.589, 22.788], [0.976, 4.371, 17.373], [4.726, 8.545, 20.832], [6.472, 0.9, 22.837], [9.694, 5.816, 17.59], [3.214, 0.543, 14.722], [4.838, 8.979, 17.531], [8.171, 4.418, 16.835], [8.949, 2.62, 15.632], [4.496, 6.683, 14.009], [3.523, 8.454, 14.476], [5.13, 2.251, 15.152], [4.922, 6.052, 17.937], [7.324, 2.346, 14.83], [0.189, 6.335, 15.912], [2.673, 6.032, 14.702], [1.191, 7.948, 14.916]]}, "structure_after_r2SCAN": {"cell_angstrom": [10.5, 10.5, 28.0], "elements": "O O O Si O O Si O O Si Si Si O O Si Si O Si O Si O Si Si Si O O Si O Si O O O Si Si O O Si O O Si O O Si O O O O O O O O O O Si O Si Si O O Si O O O O O O O O Si O O O O O O O Hf Hf Hf Hf Hf Hf O Hf O Hf O O O O Hf O Hf O O O Hf O O Hf O O O O O O Hf Hf O O O O Hf Hf O O O O O O O O O O Hf O O O O O Hf Hf Hf Hf O Hf O Hf O O O O O Hf O O O Ta Ta O Y O O O O Y", "tags": "100100001000001110111101111100100010100001000010111100110001100001110101211222212111111212221122221122111111212121212111212221212211222212121221111111111111", "positions_angstrom": [[1.301, 10.318, 12.7], [1.394, 6.51, 7.415], [8.62, 4.161, 5.157], [0.409, 6.567, 10.979], [8.257, 10.079, 8.697], [5.277, 7.773, 5.629], [3.845, 8.242, 6.197], [9.301, 0.424, 6.596], [5.306, 8.135, 10.23], [4.896, 7.31, 8.908], [1.675, 0.043, 8.783], [8.517, 4.153, 8.285], [9.757, 8.275, 7.329], [2.667, 0.768, 7.746], [8.326, 10.147, 10.363], [6.931, 2.436, 11.116], [5.526, 2.324, 12.012], [6.628, 7.547, 6.483], [4.1, 6.036, 9.561], [2.513, 0.383, 11.796], [4.024, 2.079, 9.844], [6.414, 7.844, 11.401], [4.367, 3.67, 6.2], [4.17, 10.196, 13.877], [9.821, 9.962, 11.006], [9.673, 5.721, 11.645], [8.199, 5.209, 11.153], [0.781, 7.885, 11.849], [2.022, 5.938, 6.032], [6.277, 7.185, 8.05], [7.556, 8.919, 11.054], [3.202, 4.806, 6.066], [3.911, 0.792, 6.735], [8.727, 9.536, 7.246], [6.46, 2.737, 9.575], [3.847, 7.892, 7.801], [0.044, 9.299, 12.313], [3.892, 2.138, 5.777], [4.679, 3.568, 7.789], [0.535, 7.675, 8.135], [0.061, 2.708, 6.326], [7.767, 3.716, 11.695], [7.195, 4.681, 5.828], [7.486, 8.92, 6.415], [1.434, 8.998, 8.379], [0.747, 5.16, 5.315], [9.978, 8.952, 13.747], [3.81, 9.864, 5.954], [10.464, 7.07, 9.515], [7.746, 1.048, 10.986], [5.725, 10.504, 14.182], [2.763, 1.975, 12.055], [7.202, 4.192, 7.366], [10.064, 4.243, 5.977], [7.061, 6.332, 11.365], [3.379, 5.694, 10.985], [5.148, 2.332, 8.718], [7.341, 6.294, 5.766], [0.371, 0.977, 8.582], [4.043, 2.658, 11.344], [2.214, 0.037, 10.275], [2.702, 7.331, 5.443], [9.688, 4.899, 7.428], [8.979, 2.593, 8.402], [5.714, 4.137, 5.35], [1.757, 5.677, 10.863], [3.868, 4.225, 11.414], [8.322, 5.008, 9.578], [9.943, 1.676, 7.45], [5.833, 7.984, 12.884], [5.21, 1.019, 7.731], [3.889, 10.19, 12.273], [10.069, 1.26, 22.737], [2.458, 7.792, 18.251], [8.936, 2.353, 17.306], [1.32, 3.653, 20.721], [3.072, 5.07, 21.203], [1.32, 2.408, 22.309], [8.326, 7.652, 22.312], [8.072, 3.527, 18.634], [6.572, 5.072, 21.202], [8.439, 9.077, 18.483], [6.649, 10.151, 19.148], [6.451, 5.99, 16.542], [3.18, 10.212, 19.104], [1.61, 1.369, 15.768], [5.546, 4.074, 16.689], [8.331, 8.902, 20.73], [5.48, 5.443, 14.56], [1.321, 6.181, 20.922], [10.072, 10.317, 21.215], [1.323, 8.902, 20.729], [1.709, 3.422, 18.62], [8.024, 9.804, 16.71], [10.076, 8.949, 22.692], [3.071, 8.951, 22.685], [8.321, 2.406, 22.307], [3.069, 3.703, 22.678], [3.075, 4.872, 19.13], [4.892, 4.111, 18.575], [10.07, 3.702, 22.683], [4.82, 0.932, 20.919], [10.014, 10.267, 19.094], [10.255, 7.943, 18.3], [3.645, 2.474, 18.39], [1.262, 1.758, 17.662], [4.266, 8.042, 18.734], [1.448, 4.925, 15.323], [4.823, 6.185, 20.914], [5.92, 7.692, 15.502], [6.569, 3.702, 22.673], [2.504, 3.223, 15.429], [3.069, 10.319, 21.212], [6.264, 9.679, 15.942], [3.076, 6.508, 22.731], [6.313, 2.439, 18.833], [8.323, 0.929, 20.923], [9.849, 4.754, 19.063], [7.914, 7.172, 17.608], [1.429, 9.845, 16.41], [3.071, 1.262, 22.734], [6.705, 4.976, 19.093], [1.319, 0.93, 20.924], [4.818, 3.659, 20.719], [6.571, 10.32, 21.211], [10.19, 4.258, 14.699], [6.573, 6.509, 22.73], [10.314, 1.637, 15.041], [8.327, 3.653, 20.721], [8.324, 6.182, 20.919], [1.293, 9.427, 18.403], [5.026, 0.854, 18.453], [4.82, 2.408, 22.303], [4.824, 7.655, 22.309], [10.072, 6.507, 22.735], [10.073, 5.068, 21.207], [5.547, 1.095, 16.569], [1.323, 7.654, 22.314], [3.826, 6.603, 12.223], [6.574, 8.951, 22.683], [1.062, 4.729, 17.255], [4.822, 8.907, 20.727], [6.569, 1.262, 22.732], [9.801, 6.17, 17.495], [3.343, 0.866, 14.646], [4.944, 9.318, 17.435], [8.293, 4.757, 16.734], [9.028, 2.971, 15.52], [4.564, 6.955, 13.98], [3.634, 8.758, 14.449], [5.236, 2.621, 15.07], [5.009, 6.405, 17.863], [7.412, 2.688, 14.708], [0.266, 6.671, 15.811], [2.735, 6.37, 14.648], [1.279, 8.294, 14.853]]}, "run_times": ["melt and quench of 2 cells with the learned potential PET-MAD, 64 runs (156 atoms): 2,221 to 5,518 s each on 4 vCPUs (AMD EPYC, Intel Xeon).", "r²SCAN relaxation, 127 runs (156 atoms): 96 to 543 s each on 16 vCPUs (AMD EPYC, Intel Xeon).", "HSE06 single point, 4 runs (156 atoms): 345 to 803 s each on 16 vCPUs (AMD EPYC, Intel Xeon)."]}